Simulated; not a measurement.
{"formula": "SrCa2Mg", "space_group": "P4/mmm", "property": "optical response and colour of a metal", "method": {"name": "r²SCAN", "program": "dft", "known_error": "In our tests on 21 metals, its reflectance near 633 nm missed the measured one by 4 percentage points in the median, but by 19 to 28 in copper, TiN and AuAl₂, and in an earlier test by 38 in VN."}, "notes": ["The spectrum is that of independent particles, without local fields or spin–orbit coupling. The free electrons' damping isn't calculated, but taken as 0.1 eV. The transitions between bands are smeared by 0.1 eV, and their lifetimes, which would smooth peaks and dips, are left out.", "A reflectance is a flat surface's at normal incidence, and the colour is that of its mirror reflection in daylight. They and ε are means over polarisations. The film is free-standing and has that mean ε, and the sunlight is AM1.5G. The sphere is far smaller than the wavelength, and a value for a range is a mean over photon energy.", "The lowest plasmon is taken as the first energy at which ε₁ rises through zero with an ε₂ under 2, or under 5 if that zero is sharp. The strongest peak of energy loss can lie far higher. Over 8 eV ε₁ often grazes zero, so the plasmon can be many eV wide, and another zero could have counted. Its energy hasn't been tested against measurement."], "structure": {"cell": {"a": 4.028, "c": 9.987}, "sites": [["Sr", "1a", 0, 0, 0], ["Ca", "2h", 0.5, 0.5, 0.304], ["Mg", "1b", 0, 0, 0.5]], "relaxed_in": "r²SCAN", "starting_structure": "a calculated one from the Alexandria database"}, "values": {"unscreened_plasma_energy_of_free_electrons_eV": 4.26, "least_unscreened_plasma_energy_over_polarisations_eV": 4.16, "polarisation_of_plasmon_and_onset": "none, as they are those of the mean ε", "lowest_plasmon_eV": 8.71, "interband_onset_eV": null, "reflectance_percent": {"450 nm": 54, "550 nm": 71, "633 nm": 76, "650 nm": 75}, "permittivity_at_633_nm": {"ε1": -9.7, "ε2": 5.5}, "interband_ε2": {"0.5 eV": 39, "0.75 eV": 20, "1 eV": 13, "1.25 eV": 12, "1.5 eV": 11, "2 eV": 4.8, "3 eV": 3.4, "5 eV": 2.3}, "plasmonic_quality_−ε1/ε2_at_633_nm": 1.8, "colour_CIELAB": {"L*": 87, "a*": 0, "b*": 14, "C*": 14}, "sunlight_absorbed_by_an_opaque_piece_percent": 28, "daylight_through_a_10_nm_film_percent": 60, "width_of_hyperbolic_range_eV": 0.0, "absorption_of_a_small_sphere_in_water_um2_per_um3": {"400 to 700 nm": 59, "700 to 1350 nm": 6.8}, "mean_interband_ε2_from_800_to_2500_nm": 17}, "ground_state": {"method": "r²SCAN", "program": "dft", "energy_above_hull_meV_per_atom": 34, "magnetic_order": "none"}, "notes_on_the_results": {"notes": ["The free electrons' plasma energy is 4.26 eV (4.2 across c and 4.5 along c). The mean ε₁ first rises through zero at 4.98 eV, but with an ε₂ of 2.3 that is too damped to count as a plasmon. With such a loss a zero counts only if its width is under a fifth of its energy, and this one's width is more than that energy. The lowest zero that is sharp, or has little loss, is the plasmon at 8.71 eV. By axis, the lowest plasmons are: none under 8 eV across c and 4.38 eV along c.", "Up to 8 eV, the mean ε₂ of the transitions between bands has a local peak of 3.0 at 5.4 eV. It is already over 1 at 0.3 eV, the lowest energy that is looked at, so no onset is given. A clear window, in which it stays under 1 just above the plasmon, is looked for only where the plasmon lies under 5 eV.", "Between 0.5 and 5 eV, a small sphere of it in water absorbs with its most prominent peak at 3.55 eV, where its cross-section for each volume is 133 μm² per μm³ and ε is −2.4 + 1.9i. The sphere's plasmon needs ε₁ near −3.5 and a small ε₂.", "From 4.39 eV to 5.26 eV, ε₁ is negative for one polarisation and positive for another. But to count as hyperbolic it has to be larger in size than ε₂ in both, and no such range is 0.05 eV wide. Within that stretch it comes nearest at 4.92 eV, where ε is −0.33 + 2.3i across c and 0.54 + 2.3i along c."]}, "run_times": {"this_property": ["r²SCAN single point with independent-particle optics (4 atoms, 384 k-points, 192-point k-mesh for the optics, 80 bands, k·p interpolation between the k-points): 40 s on 4 vCPUs (Intel Xeon)."]}}